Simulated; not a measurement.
{"formula": "CaRh2O6", "space_group": "P-31m", "property": "magnetocrystalline anisotropy and orbital moments", "method": {"name": "r²SCAN with spin–orbit coupling, in the projected form, by second variation, without the spins' canting", "program": "dft", "known_error": "Our tests hardly cover such a crystal, and so don't give its error. r²SCAN has no unique form for spins that can tilt. On 60 random magnets with small cells, in the DFT code but with older PAW data and coarser k-meshes, the spin–orbit part in its multicollinear form, which we trust less, differed from the projected form's by a median of 21%, and had the other sign for 6."}, "notes": ["These values belong to the calculated collinear order, which may well not be the real one, and another order would have others.", "With 4d and 5d ions we have set three insulators against measurements, whose sizes are uncertain by a factor of two or three. For SrRu₂O₆ and NaOsO₃ r²SCAN gave the measured easy axis, but a smaller size, by up to about five times, or fifteen with canting left out. For (NH₄)₂ReF₆, with rubidium standing in for its ammonium, it gave about twice the size that a powder's susceptibility suggests, and the other sign.", "The anisotropy is for 0 K, and includes the dipolar energy. We haven't tested the orbital moments against measurements.", "The remaining notes are on the crystal's structure and ground state.", "r²SCAN can choose the wrong magnetic order, or give one to a crystal that really has none."], "caution": "The crystal's structure or ground state is in some doubt; see the notes after the results.", "structure": {"cell": {"a": 5.138, "c": 4.976}, "sites": [["Ca", "1a", 0, 0, 0], ["Rh", "2d", "1/3", "2/3", 0.5], ["O", "6k", 0.3665, 0, 0.288]], "relaxed_in": "r²SCAN", "starting_structure": "a calculated one from the Alexandria database"}, "values": {"anisotropy_constant_MJ_per_m3": 0.2, "anisotropy_energy_meV_per_magnetic_atom": 0.072, "hard_axis": "[1 0 −0.59]", "direction_is_clear_of_the_known_error": null, "orbital_moments_μB": {"spins along [120]": {"Rh": 0.05, "O": 0.009}, "spins along [0.55 0 1]": {"Rh": 0.03, "O": 0.011}}}, "ground_state": {"method": "r²SCAN", "program": "dft", "energy_above_hull_meV_per_atom": 68, "magnetic_order": "antiferromagnetic"}, "notes_on_the_results": {"notes": ["In the calculated order, spins are opposed in 1/3 of the Rh–Rh pairs at 2.97 Å. The real crystal's pattern can be another.", "These values may be far off, even in sign, since it is an insulator whose Rh has a d orbital of the minority spin that is 78% full.", "Spin–orbit coupling is added to the collinear state by second variation. In r²SCAN the spin moments within atomic spheres are Rh ±0.79; O ±0.30 and 0.00 μB. Without spin–orbit coupling, and on a rough k-mesh, the gap is about 0.3 eV.", "The easiest direction comes out as [120]. Spins along [0.55 0 1] cost 0.072 meV per magnetic atom more, and along [1 0 −0.59], the hardest, 3.060. The barrier between the first two is K = 0.20 MJ/m³, to within about 0.01 from the k-points and their smearing. In our tests on insulators semilocal functionals have missed by as much as this K, so which direction is easiest is in some doubt. The order has less symmetry than the crystal, and this is for the domain whose spins are reversed by the shortest step along [110] and kept by that along a.", "In meV per magnetic atom, the energy along [0.55 0 1] less that along [120] is made of +0.077 from spin–orbit coupling in second variation and −0.005 from the dipolar fields between the atoms (without a sample's shape). Half the change in each element's spin–orbit energy is Ca −0.006, Rh +0.107, O −0.001. That splits what two elements cause together equally between them, and would add up to the first part if second order were exact.", "Orbital moments are means over a site's atoms, projected on orthogonalised (Löwdin) atomic orbitals, in second variation, and positive where parallel to the atom's spin.", "The dipolar part is summed over the spin density of the run without spin–orbit coupling. It leaves out each atom's field on itself, taking an atom to be all the points that lie nearest to it. With touching spheres as the atoms, it would be −0.006 meV per magnetic atom, in place of −0.005.", "In its projected form, r²SCAN sees the spin density only along the direction that is being tested, so a tilt of the spins away from that direction has no exchange field. Symmetry lets the spins cant when they lie along some of these directions. The projected form leaves out the energy of that canting, which can exceed the whole anisotropy, and reverse its sign. Second variation in the multicollinear form, which includes canting but can also give an ion a false anisotropy, above all one of spin ½, would make the whole energy along [0.55 0 1] less that along [120] +0.031 meV per magnetic atom, in place of +0.072.", "The finest k-mesh has 600 points, with a smearing of 0.05 eV. The directions are compared by their free energies at that smearing. The PAW data and the cutoff, of 594 eV, are the defaults of the DFT code.", "The remaining notes are on the crystal's structure and ground state.", "In its magnetic order, a distortion strains the crystal by up to 1.2% and shifts atoms by up to 0.03 Å, which is averaged out in the structure that is given.", "Without a U, the gap in r²SCAN of a compound with moments on an open d shell can be several times too narrow.", "The ground state leaves out spin–orbit coupling, which is strong on Rh, and can change or remove the moments, and with them the order and any gap."]}, "run_times": {"this_property": ["r²SCAN single point (18 atoms, 75 k-points, spin-polarised): 19 s on 4 vCPUs (Intel Xeon).", "NumPy and SciPy, dipolar sum over the spin density: 11 s on 4 vCPUs (Intel Xeon).", "r²SCAN single point with force-theorem magnetic anisotropy, continued from the converged state, 2 runs (18 atoms, 75 k-points, 600-point k-mesh for the non-self-consistent bands, spin-polarised): 5.0 to 6.6 min each on 4 vCPUs (Intel Xeon).", "Together these used 48 vCPU-minutes."]}}